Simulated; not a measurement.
{"formula": "LaRu2As2", "space_group": "I4/mmm", "property": "dilute substitutional solute", "of": {"solute": "V"}, "method": {"name": "r²SCAN supercell, relaxed in a fixed cell and corrected for its strain", "program": "dft", "known_error": "In pure non-magnetic metals, plain r²SCAN missed 22 measured heats of solution by 0.13 eV on average and up to 0.5, 32 changes of volume by 0.6 Å³ and up to 3.8, with transition metals' the worst, and 18 bindings with a vacancy by 0.07 eV and up to 0.2, and all three heats at saturation were 0.3 to 0.7 eV too high; no compound was checked."}, "notes": ["One atom of V took the place of one of Ru or As or La in a supercell of 50 atoms that repeats every 9.3 Å, and the atoms were relaxed in the fixed cell. Each of three unlike sites was calculated."], "structure": {"cell": {"a": 4.175, "c": 10.941}, "sites": [["La", "2a", 0, 0, 0], ["Ru", "4d", 0, 0.5, 0.25], ["As", "4e", 0, 0, 0.362]], "relaxed_in": "r²SCAN", "starting_structure": "a calculated one from the Materials Project"}, "values": {"replaces": "Ru", "heat_of_solution_from_its_element_eV": 0.2, "chemical_potential_of_the_replaced_atom_for_that_heat_from_its_element_eV": 0.0, "heat_of_solution_at_saturation_eV": 1.04, "change_of_volume_Å3_per_solute_atom": 0.8, "solute_moment_μB": 1.6}, "ground_state": {"method": "r²SCAN", "program": "dft", "energy_above_hull_meV_per_atom": 8, "magnetic_order": "none"}, "notes_on_the_results": {"notes": ["Its heat of solution on Ru is 0.20 eV, counted from bcc V (space group Im-3m). That is for the growth of the host that favours the solute most, with a chemical potential, counted from the element at 0 K, of 0.00 eV for Ru, in equilibrium with elemental Ru. The heat would be 0.61 eV on As and 1.01 eV on La, in the growth that favours each. At saturation the heat on Ru is 1.04 eV, with chemical potentials, counted from the elements at 0 K, of −0.84 eV for V and 0.00 eV for Ru, in equilibrium with elemental Ru, solid RuAs₂ from the Materials Project and solid V₂Ru₅As (structure by analogy). That heat depends on how stable solid V₂Ru₅As really is, for which only a predicted structure was used. The higher the heat at saturation, the less dissolves.", "With the V on Ru, relaxing moves the nearest atoms: 4 As by 0.02 Å outwards. The V stays on the site, and as nearest neighbours has 4 As at 2.44 Å. By the cell's stress and the host's bulk modulus, each atom of V would swell the crystal by 0.8 Å³, or 4% of a mean atom's volume. The V has a moment of 1.59 μB. A real solute's may fluctuate or be screened, which this calculation can't show, and its size and heat depend on it. The cell has a net moment of 1.98 μB, along the solute's.", "On As the V would change the volume by −1.8 Å³, has next to no moment, and has 4 Ru at 2.38 Å and 1 As at 2.65 Å. On La it would change the volume by −9.4 Å³, has a moment of 2.94 μB, and has 8 Ru at 3.27 to 3.30 Å and 10 As at 3.30 to 3.85 Å.", "No site between the atoms was calculated. Each cell was relaxed again after the V had been pushed 0.3 Å off its place, so that no symmetry could hold it. That gained no more than 0.02 eV. A lower form may still have been missed. Zero-point motion and the entropy of vibrations are left out."]}, "run_times": {"this_property": ["Choice of a supercell: 3 s on 16 vCPUs (AMD EPYC).", "r²SCAN single point, 10 runs: from 28 s (5 atoms, 1,680 k-points) to 14 min (50 atoms, 168 k-points, spin-polarised) on 16 vCPUs (Intel Xeon), summing to 49 min.", "r²SCAN relaxation in a fixed cell, 13 runs (50 atoms, 18 k-points): from 47 s (5 steps) to 7.5 min (spin-polarised, 6 steps) on 16 vCPUs (Intel Xeon), summing to 35 min.", "Together these used 22 vCPU-hours.", "Its runs, timed or not, include those on the perfect crystal, but not any shared ones behind its elements' energies and its competing phases."]}}